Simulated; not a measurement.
{"formula": "NaIO3", "space_group": "Pnma", "property": "phonon spectrum", "method": {"name": "harmonic phonons by finite displacements in r²SCAN", "program": "The DFT code for the forces and phonopy 4.13 for the interpolation, with our own scripts for the force constants and sums", "known_error": "In our tests of r²SCAN on insulators without moments, the highest optical frequency at Γ, without any longitudinal shift, was typically 1.3% from the measured one (91 crystals) and the entropy at 298 K 1.2% (62), with nine in ten within about 6 and 4%, but one soft polar mode was 30% too low."}, "notes": ["The force constants are from frozen waves at 8 distinct wavevectors, on a superlattice that is at least 11 Å across.", "The LO–TO splitting is from Born charges and ε∞ found by perturbation theory with r²SCAN.", "The optical frequencies at Γ are without the shift of the longitudinal modes.", "The sums over the modes are given whether or not the crystal survives to each temperature, and leave out anharmonicity and thermal expansion.", "An instability between the calculated wavevectors could be missed, as could a weak one to a uniform strain.", "The Debye temperature is that of a Debye spectrum with the same mean frequency, and can lie far from the usual one, which rests on the sound waves.", "The dispersion's lines are in the reciprocal axes of the conventional cell, and run from Γ up to the wave that doubles the primitive cell. A point with * is interpolated, which is least sure for the lowest branches, and can make a real mode imaginary. At ζ = 0 the longitudinal modes have their shift for that direction.", "Wavevectors q are in the reciprocal axes of the conventional cell.", "The values leave out spin–orbit coupling.", "The remaining notes are on the crystal's structure and ground state.", "The gap in r²SCAN is typically 20 to 30% too narrow, by our tests."], "structure": {"cell": {"a": 6.4, "b": 8.066, "c": 5.726}, "sites": [["Na", "4a", 0, 0, 0], ["I", "4c", 0.0108, 0.25, 0.4887], ["O", "4c", 0.0938, 0.25, 0.7904], ["O", "8d", 0.1654, 0.0823, 0.3643]], "relaxed_in": "r²SCAN", "starting_structure": "a measured one from the Crystallography Open Database"}, "values": {"has_imaginary_modes": false, "highest_frequency_cm-1": 831, "optical_frequencies_at_gamma_cm-1": [63, 67, 73, 76, 76, 80, 87, 97, 97, 116, 136, 139, 139, 166, 168, 178, 181, 188, 191, 193, 195, 198, 200, 205, 207, 212, 215, 227, 232, 232, 237, 245, 255, 326, 331, 337, 338, 344, 347, 349, 360, 365, 379, 398, 406, 737, 738, 744, 749, 755, 758, 776, 778, 783, 788, 791, 798], "highest_longitudinal_frequency_at_gamma_cm-1": 831, "frequencies_at_zone_boundary_cm-1": {"q = (0, 1/2, 0)": [39, 39, 57, 57, 64, 64, 72, 72, 93, 93, 94, 94, 151, 151, 162, 162, 167, 167, 181, 181, 186, 186, 189, 189, 194, 194, 199, 199, 225, 225, 229, 229, 239, 239, 241, 241, 333, 333, 341, 341, 352, 352, 360, 360, 371, 371, 399, 399, 739, 739, 756, 756, 764, 764, 778, 778, 795, 795, 801, 801], "q = (1/2, 0, 0)": [43, 43, 51, 51, 70, 70, 89, 89, 90, 90, 99, 99, 110, 110, 148, 148, 165, 165, 171, 171, 185, 185, 190, 190, 204, 204, 213, 213, 214, 214, 222, 222, 238, 238, 261, 261, 329, 329, 334, 334, 346, 346, 350, 350, 392, 392, 417, 417, 736, 736, 751, 751, 764, 764, 770, 770, 788, 788, 797, 797], "q = (1/2, 0, 1/2)": [48, 48, 76, 76, 77, 77, 87, 87, 91, 91, 99, 99, 103, 103, 140, 140, 150, 150, 162, 162, 188, 188, 196, 196, 198, 198, 216, 216, 217, 217, 228, 228, 244, 244, 258, 258, 327, 327, 339, 339, 348, 348, 360, 360, 381, 381, 393, 393, 740, 740, 754, 754, 759, 759, 769, 769, 796, 796, 808, 808], "q = (0, 1/2, 1/2)": [53, 53, 59, 59, 68, 68, 78, 78, 88, 88, 91, 91, 156, 156, 160, 160, 166, 166, 177, 177, 182, 182, 184, 184, 196, 196, 207, 207, 211, 211, 219, 219, 229, 229, 240, 240, 333, 333, 350, 350, 350, 350, 354, 354, 383, 383, 387, 387, 741, 741, 754, 754, 763, 763, 779, 779, 797, 797, 812, 812], "q = (0, 0, 1/2)": [55, 55, 56, 56, 72, 72, 79, 79, 87, 87, 95, 95, 113, 113, 150, 150, 156, 156, 171, 171, 181, 181, 188, 188, 198, 198, 213, 213, 219, 219, 234, 234, 238, 238, 240, 240, 334, 334, 337, 337, 350, 350, 358, 358, 381, 381, 392, 392, 736, 736, 754, 754, 764, 764, 779, 779, 793, 793, 816, 816], "q = (1/2, 1/2, 0)": [57, 57, 57, 57, 77, 77, 77, 77, 92, 92, 92, 92, 148, 148, 148, 148, 171, 171, 171, 171, 190, 190, 190, 190, 198, 198, 198, 198, 214, 214, 214, 214, 252, 252, 252, 252, 336, 336, 336, 336, 347, 347, 347, 347, 398, 398, 398, 398, 750, 750, 750, 750, 766, 766, 766, 766, 794, 794, 794, 794], "q = (1/2, 1/2, 1/2)": [62, 62, 62, 62, 78, 78, 78, 78, 95, 95, 95, 95, 145, 145, 145, 145, 162, 162, 162, 162, 182, 182, 182, 182, 208, 208, 208, 208, 218, 218, 218, 218, 247, 247, 247, 247, 340, 340, 340, 340, 352, 352, 352, 352, 385, 385, 385, 385, 749, 749, 749, 749, 764, 764, 764, 764, 803, 803, 803, 803]}, "dispersion_cm-1": {"(ζ, 0, 0)": {"ζ = 0": [0, 0, 0, 63, 67, 73, 76, 78, 80, 87, 97, 97, 116, 136, 139, 139, 166, 178, 181, 188, 188, 191, 195, 196, 198, 200, 205, 207, 212, 215, 229, 232, 232, 237, 245, 255, 326, 331, 337, 338, 344, 348, 349, 360, 379, 398, 406, 426, 737, 738, 744, 749, 755, 758, 778, 783, 785, 791, 798, 799], "ζ = 1/4*": [25, 26, 50, 59, 64, 71, 77, 79, 84, 90, 98, 100, 114, 124, 139, 144, 163, 177, 178, 179, 186, 190, 191, 192, 200, 201, 210, 211, 212, 215, 224, 225, 232, 243, 250, 260, 325, 332, 336, 339, 343, 344, 348, 358, 385, 396, 410, 423, 736, 737, 749, 751, 754, 762, 776, 777, 786, 791, 798, 798], "ζ = 1/2": [43, 43, 51, 51, 70, 70, 89, 89, 90, 90, 99, 99, 110, 110, 148, 148, 165, 165, 171, 171, 185, 185, 190, 190, 204, 204, 213, 213, 214, 214, 222, 222, 238, 238, 261, 261, 329, 329, 334, 334, 346, 346, 350, 350, 392, 392, 417, 417, 736, 736, 751, 751, 764, 764, 770, 770, 788, 788, 797, 797]}, "(0, ζ, 0)": {"ζ = 0": [0, 0, 0, 67, 73, 76, 76, 80, 87, 97, 97, 108, 116, 136, 139, 158, 166, 168, 178, 186, 188, 191, 193, 195, 198, 200, 205, 212, 215, 218, 227, 232, 232, 245, 249, 255, 326, 331, 337, 338, 344, 347, 360, 365, 372, 379, 398, 406, 738, 744, 749, 755, 758, 776, 778, 783, 788, 791, 798, 807], "ζ = 1/4*": [20, 30, 30, 68, 73, 75, 76, 77, 81, 89, 96, 108, 129, 138, 156, 165, 167, 168, 176, 182, 182, 188, 190, 191, 196, 202, 209, 209, 214, 220, 225, 233, 235, 241, 247, 250, 325, 339, 339, 340, 341, 351, 358, 366, 369, 377, 398, 403, 738, 743, 752, 758, 758, 773, 778, 779, 792, 795, 797, 806], "ζ = 1/2": [39, 39, 57, 57, 64, 64, 72, 72, 93, 93, 94, 94, 151, 151, 162, 162, 167, 167, 181, 181, 186, 186, 189, 189, 194, 194, 199, 199, 225, 225, 229, 229, 239, 239, 241, 241, 333, 333, 341, 341, 352, 352, 360, 360, 371, 371, 399, 399, 739, 739, 756, 756, 764, 764, 778, 778, 795, 795, 801, 801]}, "(0, 0, ζ)": {"ζ = 0": [0, 0, 0, 63, 67, 73, 76, 76, 80, 87, 97, 97, 116, 136, 139, 139, 166, 168, 178, 181, 189, 193, 195, 195, 198, 205, 207, 211, 212, 215, 227, 232, 232, 237, 255, 259, 331, 337, 338, 344, 346, 347, 349, 360, 365, 379, 400, 406, 737, 738, 744, 749, 755, 776, 778, 783, 788, 791, 794, 831], "ζ = 1/4*": [29, 41, 56, 63, 63, 72, 77, 79, 83, 86, 92, 101, 106, 128, 141, 141, 166, 170, 170, 170, 185, 188, 191, 198, 198, 200, 210, 214, 216, 218, 229, 230, 235, 235, 249, 249, 334, 337, 338, 340, 347, 349, 350, 360, 370, 384, 394, 402, 736, 737, 751, 751, 755, 777, 778, 778, 790, 795, 800, 828], "ζ = 1/2": [55, 55, 56, 56, 72, 72, 79, 79, 87, 87, 95, 95, 113, 113, 150, 150, 156, 156, 171, 171, 181, 181, 188, 188, 198, 198, 213, 213, 219, 219, 234, 234, 238, 238, 240, 240, 334, 334, 337, 337, 350, 350, 358, 358, 381, 381, 392, 392, 736, 736, 754, 754, 764, 764, 779, 779, 793, 793, 816, 816]}}, "density_of_states": {"bin_width_cm-1": 50, "percent_of_modes": [2, 17, 5, 16, 17, 2, 10, 9, 1, 0, 0, 0, 0, 0, 4, 14, 3]}, "mean_frequency_cm-1": 319, "mean_frequency_by_element_cm-1": {"Na": 192, "I": 187, "O": 405}, "debye_temperature_of_the_mean_frequency_K": 611, "widest_gap_cm-1": 309, "branch_groups": [{"branches": 36, "range_cm-1": [0, 262], "kinetic_energy_percent": {"O": 40, "Na": 33, "I": 27}}, {"branches": 12, "range_cm-1": [325, 426], "kinetic_energy_percent": {"O": 91}}, {"branches": 12, "range_cm-1": [735, 831], "kinetic_energy_percent": {"O": 89, "I": 11}}], "zero_point_energy_meV_per_atom": 59.2, "vibrational_free_energy_meV_per_atom": {"50 K": 59, "100 K": 56, "200 K": 43, "298 K": 21, "600 K": -83, "1000 K": -277}, "vibrational_entropy_J_per_K_mol_atoms": {"50 K": 2.7, "100 K": 8.0, "200 K": 17.6, "298 K": 25.0, "600 K": 40.2, "1000 K": 52.4}, "isochoric_heat_capacity_J_per_K_mol_atoms": {"50 K": 4.9, "100 K": 10.8, "200 K": 16.9, "298 K": 19.9, "600 K": 23.2, "1000 K": 24.3}, "isochoric_specific_heat_at_298_K_J_per_g_K": 0.502, "mean_on_site_force_constant_N_per_m": {"Na": 53, "I": 633, "O": 215}, "rms_displacement_along_one_axis_at_298_K_Å": {"Na": 0.124, "I": 0.105, "O": 0.129}, "rms_displacement_along_one_axis_at_0_K_Å": {"Na": 0.066, "I": 0.039, "O": 0.067}, "rms_displacement_by_axis_at_298_K_Å": {"Na": {"a": 0.127, "b": 0.127, "c": 0.117}, "I": {"a": 0.094, "b": 0.123, "c": 0.094}, "O": {"a": 0.13, "b": 0.137, "c": 0.118}}}, "measured": ["Measured: heat capacity 92.1 J/(mol K) (298 K).", "Measured: heat capacity 92.1 J/(mol K), or 18.4 J/(K·mol of atoms) (298 K).", "Measured: standard entropy 135.1 J/(mol K) (298 K).", "Measured: standard entropy 135.1 J/(mol K), or 27.02 J/(K·mol of atoms) (298 K)."], "ground_state": {"method": "r²SCAN", "program": "dft", "energy_above_hull_meV_per_atom": 0, "magnetic_order": "none"}, "notes_on_the_results": {"notes": ["The zone's boundary is listed only where a wave doubles the cell. The softest mode there has 70% of its kinetic energy on I and 20% on O."]}, "run_times": {"this_property": ["r²SCAN single point, 21 runs (20 atoms, 32 k-points): 15 to 24 s each on 4 vCPUs (AMD EPYC), summing to 6.6 min.", "r²SCAN single point, 60 runs (40 atoms, 16 k-points): 11 to 17 s each on 16 vCPUs (AMD EPYC), summing to 13 min.", "r²SCAN DFPT permittivity and Born charges with their ground state (20 atoms, 36 k-points, further k-points of its own for the field's response): 12 s on 16 vCPUs (AMD EPYC).", "phonopy, phonon spectrum and thermal properties from given force constants (20 atoms): 9 s on 4 vCPUs (Intel Xeon).", "phonopy, phonon density of states from given force constants (20 atoms): 3 s on 4 vCPUs (Intel Xeon).", "phonopy, phonon dispersion from given force constants (20 atoms): 3 s on 4 vCPUs (Intel Xeon).", "Together these used 4.0 vCPU-hours."]}}